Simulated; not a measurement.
{"material": "amorphous SiO₂/largely crystalline HfO₂ with an oxide layer of 50% La and 50% Sr", "family": "dipole layers between amorphous silica and largely crystalline hafnia", "design": {"dopant": "La", "codopant": "Sr", "share": 50}, "added_cations_1e14_per_cm2": {"La": 3.63, "Sr": 3.63}, "method": "Learned potentials made this structure. NEP89 quenched the two films, and PET-MAD relaxed them, and then, with every mass set to 25 u, melted the middle of the stack at 5000 K, held it at 3200 K for 4.5 ps, cooled it to 1400 K in 9 ps and then to 100 K, and relaxed it. r²SCAN at 500 eV (PAW, Γ point, dipole correction) then relaxed it for up to 12 steps, towards 0.12 eV/Å. Atoms tagged 0 stayed where the potentials put them, and those tagged 2 moved as one body. The undoped stacks' and crystalline oxides' values were calculated beforehand in the DFT code, with the same PAW files. A threshold shift is the vacuum step of a blank, which is the same stack with a layer of HfO₂, less this stack's.", "check_against_measurements": "This method missed its check: for six elements, differences between mean shifts were 0.32 V off, where 0.25 was allowed and predicting no change gives 0.44. That supports a large change's direction, and not its size. The other quantities are unchecked. Measured with Sr alone, in other stacks: the most negative of five caps of unknown dose (Kirsch et al., Applied Physics Letters, 2008), whose shifts were 0.25 to 0.6 V in size (Sivasubramani et al., VLSI Symposium 2007).", "limits": "There is no silicon channel, gate metal or fixed charge, and the layer was put at the interface by hand. The potentials have no explicit long-range electrostatics. PET-MAD's energies favour large dipoles more than r²SCAN's do, so it probably exaggerates differences between layers. The slab's free faces can set its gap. The melt's height is fixed by an assumed volume for each oxide, which the added thickness mostly repeats.", "note": "This is one small glass. Its step scatters from glass to glass by 0.6 to 1.2 V, depending on the layer, so only the mean of many is a prediction. A state's shares are as the DFT code divides it among the atoms, and another division would give other shares.", "zero_of_the_shifts": "The blank only adds HfO₂ to HfO₂, which should shift nothing, yet its vacuum step lies 0.26 ± 0.05 V from that of the stack with no layer, for an unknown cause. So the zero of these shifts is unsure by about that much, and those from the blank were mostly more negative than the measured ones.", "threshold_shift_of_all_cells_V": {"mean": -0.976, "standard_error": 0.083, "cells": 127, "mean_from_the_stack_with_no_layer": -0.716}, "r2SCAN": {"vacuum_step_hafnia_less_silica_eV": -0.335, "slab_gap_eV": 3.968, "highest_filled_state_shares": {"O": 0.95, "Si": 0.0, "Hf": 0.05, "La": 0.0, "Sr": 0.0}, "lowest_empty_state_shares": {"O": 0.6, "Si": 0.1, "Hf": 0.01, "La": 0.18, "Sr": 0.11}, "threshold_shift_V": -1.034, "largest_force_left_eV_per_angstrom": 0.064, "dopants": {"La": {"effective_coordination_number": 4.36, "oxygen_bond_angstrom": 2.38, "share_of_its_oxygens_on_Si": 0.6, "share_of_its_oxygens_on_Hf": 0.47}, "Sr": {"effective_coordination_number": 4.51, "oxygen_bond_angstrom": 2.492, "share_of_its_oxygens_on_Si": 0.68, "share_of_its_oxygens_on_Hf": 0.42}}, "Si_O_Si_bridges": 42, "oxygens_on_one_Si": 13, "O_O_bonds": 0}, "structure_from_the_learned_potentials": {"cell_angstrom": [10.5, 10.5, 29.0], "elements": "O O Si O O O O Si Si O O Si O O O Si O O Si Si Si O O Si O O O Si O O Si Si O O O O O Si Si O O O Si Si O O Si O O Si O O O O O O O O O Si O Si Si O O O O Si Si O O Si Hf O O O Hf Hf O O O Hf O Hf O Hf Hf O O Hf Hf O O O O Hf O O O O Hf Hf O Hf Hf O O O O O O O O O Hf Hf Hf Hf O O O O O Hf O O Hf O O O O Hf O O O Hf Hf O O O Hf O O O La O O Sr O O O Sr O O La O O O La Sr Sr La", "tags": "100010111010110001101101111100110011101101010001000101011110010100001000112212121111212222222122211212122112112211121222122111111112122211221221111111111111111111", "positions_angstrom": [[9.453, 2.589, 10.363], [0.514, 7.755, 7.831], [7.578, 5.099, 5.869], [5.448, 2.96, 7.223], [9.957, 10.369, 10.878], [6.96, 9.418, 5.652], [2.287, 5.031, 13.346], [8.189, 3.379, 11.003], [2.612, 0.554, 9.278], [1.35, 4.02, 5.285], [3.126, 0.198, 10.796], [0.034, 3.964, 6.269], [1.228, 1.364, 9.568], [6.87, 8.614, 16.412], [3.249, 5.728, 5.515], [6.077, 6.374, 8.123], [7.47, 6.648, 5.295], [9.689, 6.197, 9.424], [10.14, 1.184, 9.88], [3.808, 7.034, 6.279], [5.62, 4.589, 10.332], [6.902, 3.646, 10.06], [5.039, 7.69, 5.45], [6.987, 0.878, 12.339], [9.069, 7.69, 11.5], [7.15, 0.964, 10.585], [5.062, 4.918, 11.795], [3.176, 7.231, 16.633], [6.71, 7.757, 7.556], [0.316, 5.029, 7.461], [6.766, 10.324, 9.492], [4.493, 9.957, 11.323], [4.504, 6.445, 7.653], [2.979, 3.756, 7.356], [7.657, 2.573, 12.324], [5.374, 9.636, 9.98], [8.534, 4.961, 11.466], [4.164, 3.02, 8.18], [0.795, 4.572, 12.846], [6.721, 7.008, 14.273], [4.05, 3.232, 5.032], [0.428, 5.829, 11.798], [5.555, 2.891, 5.617], [8.762, 9.275, 11.093], [9.461, 0.794, 8.463], [3.743, 1.508, 8.589], [9.966, 0.881, 6.934], [7.896, 9.151, 9.723], [0.534, 10.145, 6.621], [2.902, 4.169, 5.765], [2.411, 9.718, 8.36], [6.022, 6.092, 9.721], [6.595, 4.036, 5.105], [2.542, 8.708, 16.504], [0.008, 2.388, 6.657], [7.078, 1.021, 13.986], [6.95, 2.067, 16.417], [1.868, 6.155, 9.352], [4.239, 8.566, 12.049], [0.559, 6.25, 8.472], [9.084, 4.483, 5.703], [6.34, 7.152, 15.808], [1.488, 8.949, 7.275], [4.398, 3.858, 9.552], [8.576, 0.774, 6.123], [6.12, 1.372, 5.442], [6.996, 5.216, 7.404], [7.029, 0.372, 6.378], [9.561, 6.172, 11.007], [2.605, 8.134, 6.389], [6.599, 0.377, 8.002], [6.583, 7.89, 5.932], [1.795, 1.949, 18.569], [2.989, 8.96, 20.255], [6.522, 5.53, 23.96], [1.603, 0.282, 22.154], [4.432, 3.755, 19.869], [2.714, 9.029, 22.436], [3.129, 3.802, 18.317], [9.38, 3.781, 21.955], [8.327, 0.229, 18.172], [1.773, 5.484, 18.643], [5.786, 0.212, 18.195], [9.632, 3.748, 19.792], [4.08, 2.032, 23.924], [1.741, 9.068, 18.608], [0.128, 0.279, 23.541], [4.133, 0.283, 21.96], [9.328, 2.032, 23.915], [2.717, 2.032, 22.444], [7.964, 5.53, 22.432], [9.327, 5.535, 23.911], [6.523, 9.025, 23.96], [3.016, 2.032, 20.286], [1.271, 2.03, 23.968], [5.378, 0.276, 23.545], [4.13, 3.779, 21.96], [0.259, 9.04, 20.081], [0.611, 3.804, 18.075], [6.849, 3.778, 22.153], [4.501, 7.246, 19.928], [5.377, 7.277, 23.538], [5.788, 3.815, 18.266], [5.378, 3.778, 23.546], [7.966, 2.029, 22.438], [8.275, 5.496, 20.298], [2.998, 5.539, 20.297], [1.6, 3.78, 22.154], [8.366, 7.273, 18.385], [6.798, 5.699, 16.483], [9.378, 7.279, 21.949], [6.85, 0.278, 22.15], [0.276, 5.452, 20.035], [5.562, 5.483, 20.128], [6.98, 2.07, 18.475], [0.125, 3.78, 23.543], [6.978, 8.961, 18.601], [2.714, 5.532, 22.438], [1.27, 5.532, 23.962], [9.382, 0.284, 21.953], [5.864, 7.252, 18.423], [4.128, 7.277, 21.954], [6.523, 2.026, 23.964], [4.47, 0.268, 19.858], [8.239, 1.997, 20.215], [8.317, 3.796, 18.281], [9.629, 0.267, 19.793], [5.545, 2.015, 19.998], [0.732, 7.269, 18.352], [1.13, 3.1, 12.267], [2.067, 1.845, 16.575], [0.125, 7.279, 23.535], [8.237, 9.085, 20.264], [1.597, 7.28, 22.143], [4.08, 9.028, 23.91], [7.964, 9.029, 22.43], [7.05, 5.535, 18.615], [5.55, 9.034, 20.123], [6.848, 7.279, 22.143], [1.272, 9.027, 23.96], [9.715, 7.263, 19.835], [9.329, 9.03, 23.906], [4.078, 5.532, 23.916], [3.817, 2.683, 14.598], [8.268, 0.233, 15.763], [9.57, 2.152, 15.388], [4.627, 7.056, 15.909], [4.544, 4.341, 16.246], [3.118, 0.25, 18.383], [5.281, 0.615, 12.219], [2.353, 5.808, 16.462], [3.966, 0.437, 16.082], [3.28, 7.143, 18.298], [7.798, 9.805, 12.312], [1.06, 3.529, 15.673], [0.257, 2.034, 19.963], [0.576, 0.206, 18.255], [10.128, 4.515, 13.98], [3.45, 2.962, 12.553], [2.848, 6.584, 11.374], [6.386, 7.313, 12.116], [7.992, 3.442, 14.712]]}, "structure_after_r2SCAN": {"cell_angstrom": [10.5, 10.5, 29.0], "elements": "O O Si O O O O Si Si O O Si O O O Si O O Si Si Si O O Si O O O Si O O Si Si O O O O O Si Si O O O Si Si O O Si O O Si O O O O O O O O O Si O Si Si O O O O Si Si O O Si Hf O O O Hf Hf O O O Hf O Hf O Hf Hf O O Hf Hf O O O O Hf O O O O Hf Hf O Hf Hf O O O O O O O O O Hf Hf Hf Hf O O O O O Hf O O Hf O O O O Hf O O O Hf Hf O O O Hf O O O La O O Sr O O O Sr O O La O O O La Sr Sr La", "tags": "100010111010110001101101111100110011101101010001000101011110010100001000112212121111212222222122211212122112112211121222122111111112122211221221111111111111111111", "positions_angstrom": [[9.512, 2.513, 10.431], [0.514, 7.755, 7.831], [7.578, 5.099, 5.869], [5.448, 2.96, 7.223], [9.99, 10.263, 10.849], [6.96, 9.418, 5.652], [2.504, 4.995, 13.198], [8.216, 3.289, 11.04], [2.65, 0.525, 9.302], [1.35, 4.02, 5.285], [3.228, 0.138, 10.788], [0.034, 3.964, 6.269], [1.254, 1.3, 9.602], [7.261, 7.87, 16.381], [3.249, 5.728, 5.515], [6.077, 6.374, 8.123], [7.47, 6.648, 5.295], [9.737, 6.108, 9.459], [10.162, 1.113, 9.897], [3.808, 7.034, 6.279], [5.713, 4.551, 10.306], [6.967, 3.569, 10.038], [5.039, 7.69, 5.45], [7.098, 0.739, 12.336], [9.156, 7.58, 11.48], [7.272, 0.866, 10.578], [5.19, 4.86, 11.777], [3.594, 6.444, 16.618], [6.71, 7.757, 7.556], [0.316, 5.029, 7.461], [6.848, 10.256, 9.466], [4.603, 9.88, 11.315], [4.504, 6.445, 7.653], [2.979, 3.756, 7.356], [7.668, 2.472, 12.343], [5.45, 9.584, 9.948], [8.57, 4.861, 11.487], [4.164, 3.02, 8.18], [0.995, 4.444, 12.929], [7.109, 6.306, 14.23], [4.05, 3.232, 5.032], [0.47, 5.66, 11.872], [5.555, 2.891, 5.617], [8.806, 9.137, 11.022], [9.461, 0.794, 8.463], [3.743, 1.508, 8.589], [9.966, 0.881, 6.934], [7.98, 9.07, 9.62], [0.534, 10.145, 6.621], [2.902, 4.169, 5.765], [2.411, 9.718, 8.36], [6.076, 6.064, 9.709], [6.595, 4.036, 5.105], [2.956, 7.917, 16.468], [0.008, 2.388, 6.657], [7.342, 0.772, 13.958], [7.375, 1.414, 16.445], [1.884, 6.17, 9.33], [4.363, 8.491, 12.054], [0.559, 6.25, 8.472], [9.084, 4.483, 5.703], [6.758, 6.407, 15.779], [1.488, 8.949, 7.275], [4.456, 3.855, 9.537], [8.576, 0.774, 6.123], [6.12, 1.372, 5.442], [6.996, 5.216, 7.404], [7.029, 0.372, 6.378], [9.636, 6.037, 11.049], [2.605, 8.134, 6.389], [6.599, 0.377, 8.002], [6.583, 7.89, 5.932], [2.244, 1.178, 18.552], [3.458, 8.156, 20.257], [7.0, 4.73, 23.952], [2.081, -0.518, 22.146], [4.888, 2.986, 19.875], [3.192, 8.229, 22.428], [3.591, 3.029, 18.317], [9.858, 2.981, 21.948], [8.771, -0.517, 18.117], [2.218, 4.686, 18.636], [6.222, -0.539, 18.167], [10.105, 2.963, 19.777], [4.557, 1.232, 23.917], [2.179, 8.274, 18.641], [0.605, -0.521, 23.534], [4.611, -0.517, 21.952], [9.806, 1.232, 23.908], [3.195, 1.232, 22.437], [8.442, 4.73, 22.424], [9.804, 4.735, 23.904], [7.001, 8.225, 23.953], [3.477, 1.242, 20.264], [1.748, 1.23, 23.96], [5.856, -0.523, 23.537], [4.608, 2.979, 21.953], [0.721, 8.261, 20.089], [1.073, 3.004, 18.07], [7.327, 2.978, 22.146], [4.959, 6.471, 19.914], [5.855, 6.477, 23.531], [6.244, 3.055, 18.29], [5.856, 2.978, 23.538], [8.443, 1.229, 22.43], [8.742, 4.718, 20.286], [3.464, 4.755, 20.28], [2.078, 2.98, 22.147], [8.815, 6.485, 18.365], [7.251, 4.942, 16.428], [9.855, 6.479, 21.941], [7.328, -0.521, 22.143], [0.741, 4.661, 20.032], [6.032, 4.717, 20.138], [7.428, 1.304, 18.506], [0.603, 2.98, 23.536], [7.435, 8.191, 18.556], [3.192, 4.732, 22.431], [1.747, 4.733, 23.954], [9.859, -0.516, 21.946], [6.31, 6.468, 18.392], [4.606, 6.478, 21.947], [7.0, 1.226, 23.957], [4.929, -0.512, 19.857], [8.704, 1.206, 20.202], [8.771, 3.034, 18.275], [10.08, -0.514, 19.766], [6.003, 1.234, 20.011], [1.171, 6.482, 18.36], [1.326, 2.965, 12.332], [2.589, 1.077, 16.559], [0.603, 6.48, 23.528], [8.703, 8.304, 20.223], [2.074, 6.48, 22.136], [4.558, 8.228, 23.903], [8.442, 8.229, 22.423], [7.506, 4.765, 18.629], [6.02, 8.258, 20.084], [7.326, 6.479, 22.135], [1.749, 8.227, 23.953], [10.163, 6.478, 19.824], [9.807, 8.231, 23.898], [4.556, 4.733, 23.908], [3.759, 2.513, 14.476], [8.613, -0.292, 15.67], [9.968, 1.556, 15.269], [5.052, 6.276, 15.893], [4.959, 3.569, 16.295], [3.557, -0.566, 18.393], [5.394, 0.527, 12.218], [2.787, 5.021, 16.454], [4.353, -0.494, 16.175], [3.719, 6.375, 18.279], [7.792, 9.596, 12.218], [1.54, 2.757, 15.548], [0.716, 1.247, 19.956], [1.033, -0.577, 18.249], [10.451, 4.256, 14.156], [3.628, 2.899, 12.416], [2.891, 6.558, 11.366], [6.498, 7.115, 12.246], [8.404, 3.049, 14.833]]}, "run_times": ["melt and quench of 2 cells with the learned potential PET-MAD, 64 runs (162 atoms): 2,197 to 5,242 s each on 4 vCPUs (AMD EPYC, Intel Xeon).", "r²SCAN relaxation, 128 runs (162 atoms): 117 to 1,333 s each on 16 vCPUs (AMD EPYC, Intel Xeon).", "HSE06 single point, 4 runs (162 atoms): 443 to 691 s each on 16 vCPUs (AMD EPYC)."]}